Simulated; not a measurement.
{"formula": "MgIrPdSn", "space_group": "F-43m", "property": "surface energy and work function", "of": {"face": "(1 1 1)", "terminations": ["half a plane of Pd, with Sn at 0.92 Å beneath it as cut", "half a plane of Pd, with Mg at 0.92 Å beneath it as cut"]}, "method": {"name": "r²SCAN on a slab", "program": "dft", "known_error": "In our r²SCAN tests, work functions were 0.2 eV too low on average and up to 0.7 (37 faces of 16 crystals), and five elements' mean surface energies within 21% of measurement; compounds' are untested."}, "notes": ["The surface stress is rough: in our test on one face of a metal, it went from 0.8 to 1.9 N/m with the mesh and the thickness.", "The cut leaves half of one plane on each side, and a face that ends in a whole plane can have very different values.", "The cut breaks 17.0 Ir–Pd (3.19 Å), 17.0 Mg–Sn (3.19 Å), 11.4 Mg–Pd (2.76 Å), 11.4 Pd–Sn (2.76 Å), 5.7 Ir–Sn (2.76 Å) and 5.7 Mg–Ir (2.76 Å) bonds per nm², for the two new faces together.", "The slab's two sides differ, so its energy and stress are their means, and any pair of numbers is in the order of the terminations.", "The slab is bare and stoichiometric. A learned potential (PET-OMat) chose its cut and starting positions, from which r²SCAN relaxed it, with its middle held. A reconstruction may have been missed, and no other thickness was tried.", "The values leave out spin–orbit coupling."], "structure": {"cell": {"a": 6.378}, "sites": [["Mg", "4a", 0, 0, 0], ["Ir", "4c", 0.25, 0.25, 0.25], ["Pd", "4d", 0.75, 0.75, 0.75], ["Sn", "4b", 0.5, 0.5, 0.5]], "relaxed_in": "r²SCAN", "starting_structure": "a calculated one from the Alexandria database", "slab": {"atoms": 32, "thickness_A": 14.7, "surface_cell": {"a": 4.51, "b": 7.81, "gamma": 90.0}}}, "values": {"mean_surface_energy_J_per_m2": 1.18, "work_function_eV": [4.43, 4.0], "mean_tensile_surface_stress_averaged_over_directions_N_per_m": 2.6, "outer_atoms_move_out_from_slab_middle_A": [{"Pd": -0.4}, {"Pd": -0.32}]}, "ground_state": {"method": "r²SCAN", "program": "dft", "energy_above_hull_meV_per_atom": 41, "magnetic_order": "none"}, "notes_on_the_results": {"notes": ["Another cut of this face gives 1.11 J/m², as the mean of its two sides."]}, "run_times": {"this_property": ["The learned potential PET-OMat, first guess at the structure, which DFT may not use (4 atoms): 12 s on 4 vCPUs (AMD EPYC).", "The learned potential PET-OMat, screening and relaxations of candidate slabs, 3 runs (at most 112 atoms): from 29 s (1 face) to 71 s (8 faces) on 16 vCPUs, summing to 2.2 min.", "r²SCAN relaxation in a fixed cell, 4 runs (cell with vacuum, 4 steps): from 21 s (16 atoms, 64 k-points) to 2.0 min (40 atoms, 36 k-points) on 16 vCPUs (Intel Xeon), summing to 5.3 min.", "r²SCAN single point, 3 runs (cell with vacuum): from 98 s (28 atoms, 108 k-points) to 1.8 min (40 atoms, 81 k-points) on 16 vCPUs (Intel Xeon), summing to 5.2 min.", "r²SCAN single point, 5 runs: from 58 s (16 atoms, 144 k-points, cell with vacuum) to 4.3 min (8 atoms, 1,512 k-points) on 4 vCPUs (Intel Xeon), summing to 12 min.", "Together these used 4.2 vCPU-hours.", "These runs were for 4 cuts of its faces together."]}}